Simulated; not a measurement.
{"formula": "C3H5N", "space_group": "Pnma", "property": "electric field gradients and quadrupole couplings", "method": {"name": "r²SCAN+rVV10", "program": "dft", "known_error": "In our tests on 74 crystals, 83 quadrupole couplings of various elements lay typically 10% from the measured ones, and within 25% four times in five, though small ones can be far off."}, "notes": ["The gradients are for atoms at rest. Vzz is the tensor's principal value of largest size. A coupling is the size of eQVzz/h, for the isotope's tabulated quadrupole moment Q (Stone, IAEA, INDC(NDS)-0833, 2021). A site's number counts its element's sites in the structure's order.", "Our tests had no ²H, and no ¹⁴N in a molecule. Where water or a CH₃, NH₃ or NH₄ group turns, a measured coupling is an average, and can be far smaller.", "The remaining notes are on the crystal's structure and ground state.", "In a crystal of molecules, the gap in r²SCAN+rVV10 was typically 35 to 45% narrower than by G₀W₀ in our tests."], "values": {"sites": {"C1": {"Vzz_1e21_V_per_m2": 1.37, "asymmetry": 0.12}, "C2": {"Vzz_1e21_V_per_m2": -4.18, "asymmetry": 0.02}, "C3": {"Vzz_1e21_V_per_m2": 2.1, "asymmetry": 0.36}, "H1": {"Vzz_1e21_V_per_m2": 2.73, "asymmetry": 0.04, "isotope": "2H", "quadrupole_coupling_size_MHz": 0.189, "highest_NQR_line_MHz": 0.143}, "H2": {"Vzz_1e21_V_per_m2": 2.82, "asymmetry": 0.04, "isotope": "2H", "quadrupole_coupling_size_MHz": 0.195, "highest_NQR_line_MHz": 0.148}, "H3": {"Vzz_1e21_V_per_m2": 2.69, "asymmetry": 0.05, "isotope": "2H", "quadrupole_coupling_size_MHz": 0.186, "highest_NQR_line_MHz": 0.142}, "N": {"Vzz_1e21_V_per_m2": -7.7, "asymmetry": 0.01, "Vzz_axis": "towards a neighbouring C", "isotope": "14N", "quadrupole_coupling_size_MHz": 3.81, "highest_NQR_line_MHz": 2.87}}}, "structure": {"cell": {"a": 7.252, "b": 6.33, "c": 7.159}, "sites": [["C", "4c", 0.1131, 0.25, 0.1514], ["C", "4c", 0.2239, 0.25, 0.8223], ["C", "4c", 0.2772, 0.25, 0.0173], ["H", "4c", 0.1642, 0.25, 0.2947], ["H", "8d", 0.0276, 0.11, 0.1318], ["H", "8d", 0.1365, 0.6108, 0.5403], ["N", "4c", 0.1806, 0.25, 0.667]], "relaxed_in": "r²SCAN+rVV10", "starting_structure": "a measured one from the Crystallography Open Database"}, "ground_state": {"method": "r²SCAN+rVV10", "program": "dft", "energy_above_hull_meV_per_atom": 175, "magnetic_order": "none"}, "notes_on_the_results": {"notes": ["Among the atoms of N, Vzz lies along 2 different directions.", "By Löwdin's projections, N's p orbital along the axis of Vzz holds 1.49 electrons, and the two across it 1.13 each on average. These counts move charge from anions to cations, so they compare only between sites with like neighbours, and to about 0.03 electron. In our tests such counts followed large changes of a gradient, but not always those of about 10%.", "The remaining notes are on the crystal's structure and ground state.", "Its volume ends 9% smaller than in the measured structure from which it began. The calculation leaves out thermal and zero-point expansion."]}, "run_times": {"this_property": ["r²SCAN+rVV10 single point with electric field gradients (36 atoms, 120 k-points): 6 s on 16 vCPUs (AMD EPYC).", "r²SCAN+rVV10 single point (36 atoms, 120 k-points): 8 s on 16 vCPUs (AMD EPYC).", "Together these used 3.7 vCPU-minutes."]}}